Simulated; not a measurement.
{"formula": "Sr2MnTaO6", "space_group": "P2_1/c", "property": "relaxed structure and formation energy", "method": {"name": "r²SCAN+U (U = 1.7 eV on Mn)", "program": "dft", "known_error": "On oxides and halides with a U in our tests, it missed measured formation enthalpies by 0.03 eV per atom and volumes by 1% on average. Its competing phases and elements may have used any of our builds. Put on one zero, their energies agreed within 0.13 meV per atom in nine of ten, but about one magnetic run in fifty ended in another state."}, "notes": ["A learned potential took the relaxation's first steps, and DFT finished it. No distortion of lower symmetry was looked for, except any that an order of spins or orbitals brings, so the crystal may be unstable against one.", "The values with spin–orbit coupling rest on a further run, with no atom moved and the spins started along c. All the others leave it out.", "The hull is built from a list of measured and predicted phases of these elements, in the same method. Most of those were relaxed by a learned potential and then loosely by DFT, which in a few left the potential's cell as it was.", "The energies of the metals with a U, and of O₂, F₂ and Cl₂, each have a shift that is fitted to measured formation enthalpies.", "A label such as O1 counts that element's sites, in the structure's order.", "The formation energy is relative to fcc Sr (ferromagnetic in r²SCAN, unlike the real metal; the moments lower that metal by about 8 meV per Sr atom), Mn's fitted energy, bcc Ta and O₂'s fitted energy.", "Its gap is called direct or indirect in the zone of the magnetic cell, which is twice as large as the crystal's primitive cell and folds its bands.", "In our tests on oxides, the gap in r²SCAN with a U missed measured ones by 0.5 eV on average, and was about as often too wide as too narrow.", "r²SCAN+U can choose the wrong magnetic order, or give one to a crystal that really has none."], "caution": "Some of these results are doubtful; see the notes after them.", "values": {"formation_energy_eV_per_atom": -3.093, "energy_above_hull_meV_per_atom": 0, "band_gap_eV": 1.29, "gap_is_direct": false, "least_direct_gap_eV": 1.55, "density_g_per_cm3": 6.71, "volume_Å3_per_atom": 12.54, "magnetic_order": "antiferromagnetic", "kind_of_order_is_decided_in_this_method": true, "net_moment_μB_per_formula_unit": 0.0, "formation_energy_with_spin_orbit_eV_per_atom": -3.093, "band_gap_with_spin_orbit_eV": 1.28, "dimensions_of_bonding": 3, "is_polar": false, "nearest_neighbours_Å": {"Mn–O": 1.93, "Ta–O": 1.97, "Sr–O": 2.54}, "neighbours": {"Sr": "12 O at 2.54 to 3.16 Å [distorted SrO₁₂ cuboctahedron]", "Mn": "6 O (4 at 1.93 and 2 at 2.23 Å) [MnO₆ octahedron, uneven bonds]", "Ta": "6 O (2 at 1.97 and 4 at 1.99 Å) [TaO₆ octahedron]", "O1": "1 Mn at 1.93 Å, 1 Ta at 1.99 Å (Mn–O–Ta 165°) and 4 Sr at 2.61 to 3.16 Å", "O2": "1 Mn at 1.93 Å, 1 Ta at 1.99 Å (Mn–O–Ta 164°) and 4 Sr at 2.60 to 3.14 Å", "O3": "1 Ta at 1.97 Å, 1 Mn at 2.23 Å (Ta–O–Mn 167°) and 4 Sr at 2.54 to 2.95 Å"}, "shortest_distances_of_other_pairs_Å": {"Sr–Mn": 3.39, "Sr–Ta": 3.4, "Sr–Sr": 3.84, "Mn–Ta": 3.88}, "lowest_mixture_of_other_formulas": [{"formula": "Sr3Mn2TaO9", "space_group": "P-3m1", "share_of_atoms": 0.5, "formation_energy_eV_per_atom": -2.912, "structure_is_from": "Alexandria"}, {"formula": "Sr3MnTa2O9", "space_group": "P-3m1", "share_of_atoms": 0.5, "formation_energy_eV_per_atom": -3.227, "structure_is_by_analogy": true}], "energy_above_that_mixture_meV_per_atom": -24}, "structure": {"cell": {"a": 5.489, "b": 5.479, "c": 9.956, "beta": 123.09}, "sites": [["Sr", "4e", 0.2446, 0.0113, 0.7494], ["Mn", "2a", 0, 0, 0], ["Ta", "2d", 0.5, 0, 0.5], ["O", "4e", 0.1999, 0.2286, 0.4789], ["O", "4e", 0.25, 0.7209, 0.4787], ["O", "4e", 0.3074, 0.0033, 0.2656]], "relaxed_in": "r²SCAN+U (U = 1.7 eV on Mn)", "before_relaxation": {"source": "a calculated one from the Open Quantum Materials Database", "space_group": "P2_1/c", "cell": {"a": 5.511, "b": 5.5, "c": 9.954, "beta": 123.29}, "sites": [["Sr", "4e", 0.2442, 0.014, 0.7492], ["Mn", "2a", 0, 0, 0], ["Ta", "2d", 0.5, 0, 0.5], ["O", "4e", 0.1943, 0.2249, 0.4761], ["O", "4e", 0.2504, 0.7183, 0.4753], ["O", "4e", 0.3112, 0.0049, 0.264]]}}, "notes_on_the_results": {"notes": ["Through its 12 O, Sr shares faces with 6 Sr, 4 Mn and 4 Ta, and corners with 12 Sr. Through its 6 O, Mn shares faces with 8 Sr, and corners with 6 Ta. Through its 6 O, Ta shares faces with 8 Sr, and corners with 6 Mn.", "The relaxed crystal is itself among the listed phases, one from OQMD.", "Occupations of the d shells' natural orbitals, out of 1 for each spin, with U = 1.7 eV on Mn: Mn, majority 0.99 × 3, 0.98, 0.42 and minority 0.25, 0.15, 0.10, 0.07 × 2.", "The electrons with a U may settle in several states, and this is the lowest that a search found in this cell.", "The search for the ground state also went on from the structure and moments of another calculation of this crystal, which had ended lower than its usual starts, and whose times aren't counted here."]}, "run_times": {"relaxation_and_ground_state": ["The learned potential PET-OMat, first guess at the structure, which DFT may not use (20 atoms): 17 s on 4 vCPUs (AMD EPYC).", "r²SCAN+U single point, 2 runs (20 atoms, 36 k-points, spin-polarised): 23 s each on 4 vCPUs (AMD EPYC).", "r²SCAN+U single point, 20 runs (spin-polarised): from 9 s (20 atoms, 72 k-points, light settings) to 2.1 min (40 atoms, 75 k-points) on 16 vCPUs, summing to 11 min.", "r²SCAN+U search for the lowest filling of the orbitals (20 atoms, 12 k-points, spin-polarised, light settings): 32 s on 4 vCPUs (AMD EPYC).", "r²SCAN+U search for the lowest filling of the orbitals, 2 runs (40 atoms, spin-polarised, light settings): 11 s (8 k-points) and 13 s (9 k-points) on 16 vCPUs.", "r²SCAN+U relaxation, 4 runs (spin-polarised): from 28 s (20 atoms, 72 k-points, 7 steps) to 4.5 min (40 atoms, 3×3×3 k-mesh, 5 steps) on 16 vCPUs, summing to 7.5 min.", "r²SCAN+U single point with band energies, 5 runs (40 atoms, spin-polarised): from 54 s (75 k-points, bands at 15 k-points) to 7.7 min (75 k-points, bands at 22 k-points) on 16 vCPUs (Intel Xeon), summing to 15 min.", "r²SCAN+U+SOC single point with band energies (40 atoms, 18 k-points, bands at 14 k-points): 11 min on 16 vCPUs (Intel Xeon).", "Together these used 12 vCPU-hours."]}}